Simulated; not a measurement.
{"formula": "Sr4BiSbO", "space_group": "I4mm", "property": "Pockels effect", "method": {"name": "r²SCAN perturbation theory for χ⁽²⁾, the Raman tensors and the Born charges, and r²SCAN+rVV10 finite displacements for the vibrations at Γ, in a clamped cell at 0 K and at low optical frequency", "program": "The DFT code, with our own scripts for combining those by Veithen, Gonze and Ghosez's formula", "known_error": "In our tests on three crystals whose gaps in r²SCAN are under 1.5 eV, CdSe's r was 0.9 times the measured one, GaAs's 1.4 times, and CuCl's had the wrong sign."}, "notes": ["r is in Voigt's notation, with x, y and z along a, b and c. Symmetry gives the entries that aren't listed, and all change sign in the inverted crystal.", "Each largest value is over all polarisations of the light and directions of the field. The field's sense, which isn't given, is the one that makes r positive, and its parts' signs follow that.", "A field E changes the refractive index n by −n³rE/2.", "If spin–orbit coupling, which this response leaves out, makes the real gap narrower than r²SCAN's is without it, the electrons' response is probably larger.", "Where a cation has a lone pair, as Pb, Bi and Sn can, r²SCAN can greatly overstate the polar distortion, as it did in PbTiO₃ and Sn₂P₂S₆.", "The tests that give the known error had no compound of Bi.", "The remaining notes are on the crystal's structure and ground state.", "Without spin–orbit coupling, the gap in r²SCAN+rVV10 of a compound of Pb, Bi or Po can be far wider than the real one, as it is in PbTe and Bi₂Te₃.", "With spin–orbit coupling a gap in r²SCAN+rVV10 is usually too narrow, so it needn't be nearer the real one than the gap without."], "structure": {"cell": {"a": 4.967, "c": 17.503}, "sites": [["Sr", "2a", 0, 0, 0], ["Sr", "2a", 0, 0, 0.3391], ["Sr", "4b", 0, 0.5, 0.1612], ["Bi", "2a", 0, 0, 0.8021], ["Sb", "2a", 0, 0, 0.5263], ["O", "2a", 0, 0, 0.1493]], "relaxed_in": "r²SCAN+rVV10", "starting_structure": "a calculated one, made by putting other elements into a structure from the Materials Project or the Crystallography Open Database and relaxing it with the learned potential PET-OMat"}, "values": {"largest_r_pm_per_V": 2.03, "largest_n3r_pm_per_V": 44.0, "largest_n3r_over_the_permittivity_along_the_field_pm_per_V": 2.47, "of_the_largest_r": {"light_polarised": "at θ = 90° from z, at any φ", "field": "along c", "electrons_part_pm_per_V": 0.51, "ions_part_pm_per_V": 1.52, "clamped_permittivity_along_the_field": 17.8, "vibrations_that_give_most": [{"frequency_cm-1": 82, "part_pm_per_V": 1.33, "kinetic_energy": "58% on Sr and 26% on Bi"}]}, "r_pm_per_V": {"r13": 2.03, "r51": 1.41, "r33": -1.08}, "electrons_parts_pm_per_V": {"r13": 0.51, "r51": 0.55, "r33": -0.74}, "ions_parts_pm_per_V": {"r13": 1.52, "r51": 0.87, "r33": -0.34}, "refractive_indices_for_light_polarised": {"across c": 2.789, "along c": 2.696}}, "ground_state": {"method": "r²SCAN+rVV10", "program": "dft", "energy_above_hull_meV_per_atom": 0, "magnetic_order": "none"}, "notes_on_the_results": {"notes": ["The electrons' response keeps r²SCAN's own gap, which is about 1.3 eV on its k-mesh, though a mesh can miss the band edges. The cell is clamped, as above its acoustic resonances, so the part that a piezoelectric strain adds is left out.", "The product n³r is largest for about the same light and field as r.", "The ratio of n³r to the clamped permittivity along the field is largest for about the same light and field as r."]}, "run_times": {"this_property": ["r²SCAN DFPT Raman tensors and χ⁽²⁾ with their ground state (7 atoms, 5×5×5 k-mesh, 12×12×12 k-mesh for the density and further k-points of its own for the field's response): 7.5 min on 16 vCPUs (AMD EPYC).", "r²SCAN+rVV10 finite-difference Γ-point phonons with their ground state (7 atoms, 100 k-points): 49 s on 16 vCPUs (AMD EPYC).", "r²SCAN DFPT permittivity and Born charges with their ground state (7 atoms, 100 k-points, 600-point k-mesh for the density and further k-points of its own for the field's response): 56 s on 16 vCPUs (AMD EPYC).", "Together these used 2.5 vCPU-hours."]}}